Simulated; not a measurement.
{"formula": "ZnCoF6", "space_group": "P-31c", "property": "relaxed structure and formation energy", "method": {"name": "r²SCAN+U (U = 2.3 eV on Co)", "program": "dft", "known_error": "On oxides and halides with a U in our tests, it missed measured formation enthalpies by 0.03 eV per atom and volumes by 1% on average. Its competing phases and elements may have used any of our builds. Put on one zero, their energies agreed within 0.13 meV per atom in nine of ten, but about one magnetic run in fifty ended in another state."}, "notes": ["A learned potential took the relaxation's first steps, and DFT finished it. No distortion of lower symmetry was looked for, except any that an order of spins or orbitals brings, so the crystal may be unstable against one.", "The hull is built from a list of measured and predicted phases of these elements, in the same method. Most of those were relaxed by a learned potential and then loosely by DFT, which in a few left the potential's cell as it was.", "The energies of the metals with a U, and of O₂, F₂ and Cl₂, each have a shift that is fitted to measured formation enthalpies.", "In our tests on fluorides of Cr and Co, the method favoured the metal's higher valence by about 0.2 eV per metal atom, which bears on the energy above the hull.", "The formation energy is relative to hcp Zn, Co's fitted energy and F₂'s fitted energy.", "Its gap is called direct or indirect in the zone of the magnetic cell, which is twice as large as the crystal's primitive cell and folds its bands.", "In our tests on five chlorides and bromides, the gap in r²SCAN with a U was up to 1.5 eV too narrow. We have tested no fluoride, whose gap may be several eV too narrow.", "r²SCAN+U can choose the wrong magnetic order, or give one to a crystal that really has none."], "caution": "Some of these results are doubtful; see the notes after them.", "values": {"formation_energy_eV_per_atom": -2.063, "energy_above_hull_meV_per_atom": 9, "band_gap_eV": 2.01, "gap_is_direct": true, "least_direct_gap_eV": 2.01, "density_g_per_cm3": 4.49, "volume_Å3_per_atom": 11.01, "magnetic_order": "antiferromagnetic", "kind_of_order_is_decided_in_this_method": true, "net_moment_μB_per_formula_unit": 0.0, "dimensions_of_bonding": 3, "is_polar": false, "nearest_neighbours_Å": {"Co–F": 1.79, "Zn–F": 2.02}, "neighbours": {"Zn": "6 F at 2.02 Å [ZnF₆ octahedron, angles 86 to 97°]", "Co": "6 F at 1.79 Å [CoF₆ octahedron]", "F": "1 Co at 1.79 Å and 1 Zn at 2.02 Å (Co–F–Zn 137°)"}, "shortest_distances_of_other_pairs_Å": {"Zn–Co": 3.54}, "lowest_mixture_of_other_formulas": [{"formula": "CoF3", "space_group": "C2/c", "share_of_atoms": 0.5, "formation_energy_eV_per_atom": -2.131}, {"formula": "ZnF2", "space_group": "P4_2/mnm", "share_of_atoms": 0.375, "formation_energy_eV_per_atom": -2.605, "structure_is_from": "the Materials Project"}, {"formula": "F2", "share_of_atoms": 0.125}], "energy_above_that_mixture_meV_per_atom": -21}, "structure": {"cell": {"a": 4.792, "c": 8.855}, "sites": [["Zn", "2c", "1/3", "2/3", 0.25], ["Co", "2b", 0, 0, 0], ["F", "12i", 0.0105, 0.311, 0.1163]], "relaxed_in": "r²SCAN+U (U = 2.3 eV on Co)", "before_relaxation": {"source": "a calculated one from the Alexandria database", "space_group": "P-31c", "cell": {"a": 4.896, "c": 9.001}, "sites": [["Zn", "2c", "1/3", "2/3", 0.25], ["Co", "2b", 0, 0, 0], ["F", "12i", 0.0132, 0.3101, 0.1161]]}}, "notes_on_the_results": {"notes": ["Through its 6 F, Zn shares corners with 6 Co. Through its 6 F, Co shares corners with 6 Zn.", "The crystal lies 9 meV per atom above another structure of this formula, one from the Materials Project in space group R-3. That structure has a formation energy of −2.072 eV per atom and 11.3 Å³ per atom, and is listed with 8 atoms in its primitive cell. On its own mesh of k-points, that structure's gap is 1.9 eV in r²SCAN+U (a full calculation may find another magnetic order, and a gap that differs by about 1 eV).", "Occupations of the d shells' natural orbitals, out of 1 for each spin, with U = 2.3 eV on Co: Co, majority 1.00 × 2, 0.99, 0.45 × 2 and minority 1.00 × 2, 0.36 × 2, 0.20.", "The electrons with a U may settle in several states, and this is the lowest that a search found in this cell."]}, "run_times": {"relaxation_and_ground_state": ["The learned potential PET-OMat, first guess at the structure, which DFT may not use (16 atoms): 12 s on 4 vCPUs (AMD EPYC).", "r²SCAN+U single point, 14 runs: from 6 s (16 atoms, 75 k-points, light settings) to 24 s (16 atoms, 192 k-points, spin-polarised, light settings) on 4 vCPUs (AMD EPYC), summing to 3.1 min.", "r²SCAN+U single point, 14 runs (spin-polarised): from 7 s (16 atoms, 256 k-points) to 26 s (32 atoms, 160 k-points) on 16 vCPUs (AMD EPYC), summing to 3.1 min.", "r²SCAN+U relaxation, 6 runs (spin-polarised): from 8 s (16 atoms, 144 k-points, 2 steps) to 21 s (32 atoms, 24 k-points, 8 steps) on 16 vCPUs (AMD EPYC), summing to 73 s.", "r²SCAN+U search for the lowest filling of the orbitals, 2 runs (spin-polarised, light settings): 21 s (32 atoms, 12 k-points) and 96 s (16 atoms, 18 k-points) on 4 vCPUs (AMD EPYC).", "r²SCAN+U single point with band energies, 2 runs (32 atoms, 160 k-points, spin-polarised): 20 s (bands at 5 k-points) and 30 s (bands at 70 k-points) on 16 vCPUs (AMD EPYC).", "Together these used 1.7 vCPU-hours."]}}